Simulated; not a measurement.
{"formula": "CeNiC2", "space_group": "Amm2", "property": "plasma frequency and Fermi velocity", "method": {"name": "r²SCAN", "program": "The DFT code and BoltzTraP2 26.3.1", "known_error": "In our tests on 28 metals, its plasma frequencies missed the measured ones by 13% in the median and were mostly too high, most of all in the magnets Fe and FeSn, at 1.7 and 2.6 times the measured."}, "notes": ["BoltzTraP2 interpolated the bands from 2207 irreducible k-points. The sums over the Fermi surface are at 300 K, without spin–orbit coupling. The plasma frequency is Drude's, unscreened. All electrons are taken to have one mean free path λ, which isn't calculated. Correlations that make electrons heavier are left out.", "These are the figures of the magnetic order that is given, and can change much with that order.", "Where Ce's 4f states lie at the Fermi level, their correlation can make the real velocity and plasma frequency far lower.", "The remaining notes are on the crystal's structure and ground state.", "r²SCAN leaves the 4f electron of trivalent Ce at the Fermi level, which can make an insulator a metal. A partly filled 4f shell has several states in r²SCAN, and a calculation can end in one that is up to 0.1 eV per atom above the lowest.", "r²SCAN can give a metal moments that are too large, or that the real one lacks, and can choose the wrong order."], "caution": "The crystal's structure or ground state is in some doubt; see the notes after the results.", "structure": {"cell": {"a": 3.87, "b": 4.506, "c": 6.047}, "sites": [["Ce", "2a", 0, 0, 0], ["Ni", "2b", 0.5, 0, 0.3943], ["C", "4e", 0.5, 0.1524, 0.7036]], "relaxed_in": "r²SCAN", "starting_structure": "a calculated one from the Materials Project"}, "values": {"plasma_frequency_eV": 1.8, "rms_fermi_velocity_1e5_m_per_s": 1.92, "resistivity_times_mean_free_path_1e-16_ohm_m2": 31.6, "lowest_plasma_frequency_eV": 1.62, "highest_plasma_frequency_eV": 2.0, "resistivity_times_mean_free_path_along_best_axis_1e-16_ohm_m2": 26.9, "resistivity_times_mean_free_path_along_worst_axis_1e-16_ohm_m2": 39.8}, "ground_state": {"method": "r²SCAN", "program": "dft", "energy_above_hull_meV_per_atom": 0, "magnetic_order": "antiferromagnetic", "kind_of_order_is_decided_in_this_method": false}, "notes_on_the_results": {"notes": ["The plasma frequency is 2.00 eV along a, 1.77 along c and 1.62 along b, with a root mean square of 1.80.", "The resistivity times λ is 26.9 × 10⁻¹⁶ Ω m² along a, 30.8 along c and 39.8 along b, with a harmonic mean of 31.6.", "The remaining notes are on the crystal's structure and ground state.", "Learned potentials relaxed some other structures of this formula and put them higher, and DFT didn't calculate them, so one may still be lower.", "The magnetic order is undecided, since the states that were compared may fill their orbitals differently."]}, "run_times": {"this_property": ["r²SCAN single point with band energies, 9 runs (8 atoms, 1,008 k-points, spin-polarised): from 35 s (bands at 115 k-points) to 70 s (bands at 766 k-points) on 16 vCPUs (AMD EPYC), summing to 7.6 min.", "BoltzTraP2, band interpolation and Boltzmann transport, 4 runs (8 atoms, 12 bands): from 9 s (115 irreducible k-points) to 39 s (2,207 irreducible k-points) on 4 vCPUs (AMD EPYC), summing to 69 s.", "Together these used 2.1 vCPU-hours."]}}